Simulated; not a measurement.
{"formula": "Rb3La(PO4)2", "space_group": "P-3m1", "property": "electric field gradients and quadrupole couplings", "method": {"name": "r²SCAN", "program": "dft", "known_error": "In our tests on 74 crystals, 83 quadrupole couplings of various elements lay typically 10% from the measured ones, and within 25% four times in five, though small ones can be far off."}, "notes": ["The gradients are for atoms at rest. Vzz is the tensor's principal value of largest size. A coupling is the size of eQVzz/h, for the isotope's tabulated quadrupole moment Q (Stone, IAEA, INDC(NDS)-0833, 2021). A site's number counts its element's sites in the structure's order.", "The remaining notes are on the crystal's structure and ground state.", "The gap in r²SCAN is typically 20 to 30% too narrow, by our tests."], "values": {"sites": {"Rb1": {"Vzz_1e21_V_per_m2": 0.42, "asymmetry": 0.0, "isotope": "87Rb", "quadrupole_coupling_size_MHz": 1.35, "highest_NQR_line_MHz": 0.675}, "Rb2": {"Vzz_1e21_V_per_m2": 0.24, "asymmetry": 0.0, "isotope": "87Rb", "quadrupole_coupling_size_MHz": 0.765, "highest_NQR_line_MHz": 0.383}, "La": {"Vzz_1e21_V_per_m2": 1.14, "asymmetry": 0.0, "Vzz_axis": "along c", "isotope": "139La", "quadrupole_coupling_size_MHz": 5.66, "highest_NQR_line_MHz": 1.21}, "P": {"Vzz_1e21_V_per_m2": -2.7, "asymmetry": 0.0}, "O1": {"Vzz_1e21_V_per_m2": 7.4, "asymmetry": 0.0, "isotope": "17O", "quadrupole_coupling_size_MHz": 4.58, "highest_NQR_line_MHz": 1.37}, "O2": {"Vzz_1e21_V_per_m2": 8.25, "asymmetry": 0.02, "isotope": "17O", "quadrupole_coupling_size_MHz": 5.11, "highest_NQR_line_MHz": 1.53}}}, "structure": {"cell": {"a": 5.87, "c": 8.147}, "sites": [["Rb", "1a", 0, 0, 0], ["Rb", "2d", "1/3", "2/3", 0.2566], ["La", "1b", 0, 0, 0.5], ["P", "2d", "1/3", "2/3", 0.7414], ["O", "2d", "1/3", "2/3", 0.9267], ["O", "6i", 0.1901, 0.8099, 0.6733]], "relaxed_in": "r²SCAN", "starting_structure": "a calculated one, made by putting other elements into a structure from the Materials Project or the Crystallography Open Database and relaxing it with the learned potential PET-OMat"}, "ground_state": {"method": "r²SCAN", "program": "dft", "energy_above_hull_meV_per_atom": 42, "magnetic_order": "none"}, "notes_on_the_results": {"notes": ["The remaining notes are on the crystal's structure and ground state.", "The crystal lies 42 meV per atom above another structure of this formula, one built by analogy with a form of K₃LaP₂O₈, in space group P2_1/m."]}, "run_times": {"this_property": ["r²SCAN single point with electric field gradients (14 atoms, 240 k-points): 9 s on 4 vCPUs (AMD EPYC)."]}}